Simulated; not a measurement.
{"formula": "SrRhPdSn2", "space_group": "P4/nmm", "property": "relaxed structure and formation energy", "method": {"name": "r²SCAN", "program": "dft", "known_error": "On alloys and other crystals with few anions or none in our tests, it missed measured formation enthalpies by 0.05 eV per atom and volumes by 1.5% on average. Its competing phases and elements may have used any of our builds. Put on one zero, their energies agreed within 0.13 meV per atom in nine of ten, but about one magnetic run in fifty ended in another state."}, "notes": ["A learned potential took the relaxation's first steps, and DFT finished it. No distortion of lower symmetry was looked for, except any that an order of spins or orbitals brings, so the crystal may be unstable against one.", "The values with spin–orbit coupling rest on a further run, with no atom moved. All the others leave it out.", "The hull is built from a list of measured and predicted phases of these elements, in the same method. Most of those were relaxed by a learned potential and then loosely by DFT, which in a few left the potential's cell as it was.", "In our tests the cohesive energies of 22 transition metals missed by 0.4 eV per atom on average, and a compound carries its elements' errors in proportion.", "The states at the Fermi level are averaged over about 0.1 eV.", "A label such as Sn1 counts that element's sites, in the structure's order.", "Our list of phases has no other structure of this formula, so none was compared.", "r²SCAN puts grey tin, the reference for Sn, about 0.1 eV per atom too far below white tin, the metal (against the real difference in Mehl et al., arXiv:2010.07168). So a metal's formation energy can be about 0.1 eV too high for each Sn atom, as our fit to measured intermetallics also finds, with a wide scatter. That changes its energy above the hull only where elemental Sn is a competing phase."], "structure": {"origin_choice": 2, "cell": {"a": 4.707, "c": 10.286}, "sites": [["Sr", "2c", 0.25, 0.25, 0.2439], ["Rh", "2c", 0.25, 0.25, 0.6236], ["Pd", "2a", 0.75, 0.25, 0], ["Sn", "2b", 0.75, 0.25, 0.5], ["Sn", "2c", 0.25, 0.25, 0.8759]], "relaxed_in": "r²SCAN", "before_relaxation": {"source": "a calculated one from the Open Quantum Materials Database", "space_group": "P4/nmm", "origin_choice": 2, "cell": {"a": 4.693, "c": 10.576}, "sites": [["Sr", "2c", 0.25, 0.25, 0.2462], ["Rh", "2c", 0.25, 0.25, 0.6254], ["Pd", "2a", 0.75, 0.25, 0], ["Sn", "2b", 0.75, 0.25, 0.5], ["Sn", "2c", 0.25, 0.25, 0.8735]]}}, "values": {"formation_energy_eV_per_atom": -0.71, "energy_above_hull_meV_per_atom": 3, "cohesive_energy_eV_per_atom": 4.28, "band_gap_eV": 0.0, "states_at_fermi_level_per_eV_per_atom": 0.53, "unenhanced_sommerfeld_coefficient_mJ_per_K2_per_mol_of_atoms": 1.25, "density_g_per_cm3": 7.79, "volume_Å3_per_atom": 22.79, "magnetic_order": "none", "formation_energy_with_spin_orbit_eV_per_atom": -0.706, "band_gap_with_spin_orbit_eV": 0.0, "states_at_fermi_level_with_spin_orbit_per_eV_per_atom": 0.53, "dimensions_of_bonding": 3, "is_polar": false, "nearest_neighbours_Å": {"Rh–Sn": 2.6, "Pd–Sn": 2.68, "Sr–Pd": 3.44}, "neighbours": {"Sr": "4 Pd at 3.44 Å, 9 Sn (4 at 3.53, 4 at 3.55 and 1 at 3.78 Å) and 4 Rh at 3.60 Å", "Rh": "5 Sn (1 at 2.60 and 4 at 2.67 Å) and 4 Sr at 3.60 Å", "Pd": "4 Sn at 2.68 Å, 4 Pd at 3.33 Å and 4 Sr at 3.44 Å", "Sn1": "4 Rh at 2.67 Å, 4 Sn at 3.33 Å and 4 Sr at 3.53 Å", "Sn2": "1 Rh at 2.60 Å, 4 Pd at 2.68 Å and 5 Sr (4 at 3.55 and 1 at 3.78 Å)"}, "lowest_mixture_of_other_formulas": [{"formula": "SrPd2Sn2", "space_group": "P2_1/m", "share_of_atoms": 0.5, "formation_energy_eV_per_atom": -0.747, "structure_is_from": "OQMD"}, {"formula": "SrRh2Sn2", "space_group": "P4/nmm", "share_of_atoms": 0.5, "formation_energy_eV_per_atom": -0.679, "structure_is_from": "OQMD"}], "energy_above_that_mixture_meV_per_atom": 3}, "notes_on_the_results": {"notes": ["The formation energy is relative to fcc Sr (ferromagnetic in r²SCAN, unlike the real metal; the moments lower that metal by about 8 meV per Sr atom), fcc Rh, fcc Pd (ferromagnetic in r²SCAN, unlike the real metal; the moments lower that metal by about 10 meV per Pd atom) and grey Sn.", "The relaxed crystal is itself among the listed phases, one from OQMD.", "No lower state came from starting with parallel or opposed spins."]}, "run_times": {"relaxation_and_ground_state": ["The learned potential PET-MAD, first guess at the structure, which DFT may not use (10 atoms): 12 s on 4 vCPUs (AMD EPYC).", "r²SCAN single point, 7 runs (10 atoms): from 10 s (144 k-points, light settings) to 21 s (144 k-points, spin-polarised, light settings) on 4 vCPUs (AMD EPYC), summing to 1.9 min.", "r²SCAN single point, 4 runs (20 atoms, 72 k-points, spin-polarised, light settings): 11 to 26 s each on 16 vCPUs (AMD EPYC), summing to 66 s.", "r²SCAN relaxation, 2 runs (10 atoms): 12 s (384 k-points, 5 steps) and 15 s (192 k-points, 6 steps) on 16 vCPUs (AMD EPYC).", "r²SCAN single point with band energies (10 atoms, 196 k-points, bands at 121 k-points): 11 s on 16 vCPUs (AMD EPYC).", "r²SCAN single point with density of states (10 atoms, 72 k-points, 576-point k-mesh for the density of states): 20 s on 4 vCPUs (AMD EPYC).", "r²SCAN+SOC single point with density of states (10 atoms, 72 k-points, 576-point k-mesh for the density of states): 20 s on 16 vCPUs (AMD EPYC).", "Together these used 43 vCPU-minutes."]}}